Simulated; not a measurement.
{"series": "Selective deposition: MoOF₄ [tetrafluorooxomolybdenum] on each surface", "what_changes": "the surface", "about": "These values are gathered from the members' own records, and the series may have further members that aren't given here. A pair of members is compared in the methods that have both. The methods disagree on it if two put it in opposite orders, each by more than any stated margin, and it's otherwise too close to tell if one is within that margin. Signs are counted likewise. A percentage is null where the mean size is within the margin. Agreement between methods doesn't show that they're right.", "quantities": [{"quantity": "the whole molecule's adsorption energy, in eV"}, {"quantity": "the energy of the fastest reaction's top, from the reactants, in eV", "methods_and_checks": ["Plane-wave PAW DFT on slabs in the DFT code. Learned potentials proposed the structures, r²SCAN+rVV10 converged them, and any other method is a single point on those. Energies have no zero-point terms. The fastest of the searched reactions is taken for each member, by transition-state theory at 250 °C and 10 Pa, so its sort can change along the series. No rate can exceed the gas's collisions with a site. A star marks what is bound to the surface, and an amorphous face is one small patch, whose sites may not be typical. A product can fall back until its by-product leaves, or until a further step uses it up, which is assumed to take a second. An H atom that splits off an arriving molecule on a metal is assumed not to return. This method's transition states missed our check against measurements: r²SCAN+rVV10 put 18 of 19, mostly of small molecules on silicon and metals, lower against the gas than experiments do, and was off by 0.38 eV on average (76% of their mean size, or 3.7 decades in a rate at 250 °C), and rev-vdW-DF2 by 0.30 eV (59%). A second check judged r²SCAN+rVV10's mean errors by pass marks that we fixed beforehand. Its measurements are mostly of small molecules, and its desorptions mostly of weakly bound ones, near 200 K. The 55 free-energy barriers to desorption from metals were 22% off, mostly too high, which passes, but is no better than guessing one value for all (rev-vdW-DF2 was 30% off, mostly too low, and misses). Without Au and Ag r²SCAN+rVV10's error is 32%, which would miss. The 31 on bare oxides and graphite were 18% off, which passes (rev-vdW-DF2 was 29% off, and misses). The 20 prefactors of desorption were 1.5 decades off, mostly too high, which only just passes, but is no better than guessing one value for all. The 16 free-energy barriers to a first reaction on metals were 26% off, mostly too low, which misses (rev-vdW-DF2 was 26% off, mostly too low, and misses). The 14 free-energy barriers to a layer's decomposition on metals were 51% off, mostly too high, which misses, and is no better than guessing one value for all (rev-vdW-DF2 was 50% off, and misses). The worst was four times too high, in a perfect layer that left its fragments no free site, and 3 more layers gave no value. The 10 chances that a precursor reacts at a collision were 4.2 decades off, too high in 8, which misses, and is no better than guessing one value for all (rev-vdW-DF2 was 4.0 decades off, too high in 8, and misses). About half of those references are our estimates from the dose that saturates a face, whereas the calculation is for its best site. The 12 chances that H₂ or CH₄ reacts at a collision with a metal were 1.6 decades off, too high in 12, which passes (rev-vdW-DF2 was 1.0 decades off, too high in 10, and passes). The 43 full layers' densities were 27% off, which misses. On metals the outcome was right for 42 of 43 molecules that react on heating, and 18 of 27 that leave whole, which misses. Another 5 of its slowest cases hadn't ended. No rate was checked for a precursor of Mo, Ru or Hf, on a native oxide, or for any precursor on a layer. These are calculated steps on ideal slabs, and no forecast of whether or where a film grows, even where the methods agree. A rule that we built on such steps called 22 of 50 published cases of selective deposition rightly (44%), where always saying “no selectivity” gets 25."], "members": [{"member": "Cu₂O(100) with 5.6 bridging OH per nm² (a model of copper's native oxide)", "note": "O–H* + MoOF₄ → O–MoOF₃* + HF. Another proposed path, which might be lower, came to nothing in DFT. In r²SCAN+rVV10 both the bound molecule and the face have gained spin, so an electron has probably moved between them, and the binding includes that. D3's coefficients for Mo switch near these structures, by a step of about 0.10 eV for each such atom, so HSE06-D3(BJ)'s values are less sure.", "r²SCAN+rVV10": -1.14, "rev-vdW-DF2": -0.54, "optB88-vdW": -0.75, "HSE06-D3(BJ)": -0.86}, {"member": "Si(100)-(2×1), with one H on each dimer atom", "note": "Si–H* + MoOF₄ → Si–F* + MoHOF₃. In r²SCAN+rVV10 the bound molecule closes the slab's gap, so part of an electron has probably moved between them, and the binding may depend more than usual on the cell and the functional. D3's coefficients for Mo switch near these structures, by a step of about 0.08 eV for each such atom, so HSE06-D3(BJ)'s values are less sure. Our H-terminated Si(100) is taken to keep all its H, but a dimer's loss of H₂ costs only 2.2 eV on average in r²SCAN+rVV10. So a hot face has some bare dimers, whose reactions are left out, and can outweigh those that are given.", "optB88-vdW": 0.27, "HSE06-D3(BJ)": 0.5}, {"member": "TiN(111), with a full layer of O in the places of the next N, and H on one O in three", "note": "O–H* + MoOF₄ → O–MoOF₃* + HF. In r²SCAN+rVV10 its products lie 0.51 eV above that top, which can matter more to its rate. The bound molecule is an ion, with a Bader charge of -0.7 e and no bond to the face. Its periodic images repel it, so a lone one would bind more strongly. Our oxidised TiN ends in a closed, ordered layer, in which each O is bonded to three Ti, with no terminal OH or open Ti. In r²SCAN+rVV10 at 250 °C, eight inhibitors reacted 3 to 26 decades more slowly on it than on our amorphous TiO₂, so a real, disordered oxide on TiN may be far more reactive.", "r²SCAN+rVV10": -1.35, "rev-vdW-DF2": -0.97, "optB88-vdW": -1.15}, {"member": "a disordered RuO₂ layer on Ru(0001), with 3.8 OH per nm² (a model of ruthenium's native oxide)", "note": "O–H* + MoOF₄ → O–MoOF₃* + HF. In r²SCAN+rVV10 its products lie 0.31 eV above that top, which can matter more to its rate. With the bound molecule taken off, the surface relaxed to a form 0.18 eV below the prepared one, and its binding counts from that.", "r²SCAN+rVV10": -1.09, "rev-vdW-DF2": -0.76, "optB88-vdW": -0.9}, {"member": "amorphous Al₂O₃ with 7.2 OH per nm²", "note": "O–H* + MoOF₄ → O–MoOF₃* + HF. In r²SCAN+rVV10 its products lie 0.21 eV above that top, which can matter more to its rate.", "r²SCAN+rVV10": -1.33, "rev-vdW-DF2": -1.03, "optB88-vdW": -1.21, "HSE06-D3(BJ)": -1.32, "ωB97M-V": -1.22}, {"member": "amorphous HfO₂ with 6.7 OH per nm²", "note": "O–H* + MoOF₄ → O–MoOF₃* + HF. One of its bonds parts where no saddle was located, so its saddle is that of another stage. Its rate has the by-product leave before the product takes its settled form, which has more bonds to the face. If the two go together, the reaction may last more readily than its rate says, by up to 2.5 decades in r²SCAN+rVV10 at 250 °C. In r²SCAN+rVV10 its products lie 0.84 eV above that top, which can matter more to its rate. The face has rearranged under the bound molecule, in that 1 of its Hf–O bonds parted. The binding includes that, and no barrier to it was searched for. The bound molecule has a bond far longer than in the gas (Mo–F, by 26%), so it's only loosely called whole. D3's coefficients for Mo switch near these structures, by a step of about 0.10 eV for each such atom, so HSE06-D3(BJ)'s values are less sure.", "r²SCAN+rVV10": -1.51, "rev-vdW-DF2": -1.23, "optB88-vdW": -1.36, "HSE06-D3(BJ)": -1.5, "ωB97M-V": -1.29}, {"member": "amorphous MoO₃ with 4.1 OH per nm² (a model of molybdenum's native oxide)", "note": "O–H* + MoOF₄ → O–MoOF₃* + HF. Another proposed path, which might be lower, came to nothing in DFT. Its top is no saddle, but a structure on the way that stands in for one, so it's rough. In r²SCAN+rVV10 its products lie 0.60 eV above that top, which can matter more to its rate. D3's coefficients for Mo switch near these structures, by a step of about 0.17 eV for each such atom, so HSE06-D3(BJ)'s values are less sure.", "rev-vdW-DF2": -0.22, "optB88-vdW": -0.4, "HSE06-D3(BJ)": -0.16, "ωB97M-V": -0.13}, {"member": "amorphous Si₃N₄ with 4.3 NH₂ and 4.3 NH per nm²", "note": "N–H* + MoOF₄ → N–MoOF₃* + HF. In r²SCAN+rVV10 its products lie 0.32 eV above that top, which can matter more to its rate. In r²SCAN+rVV10 the bound molecule closes the slab's gap, so part of an electron has probably moved between them, and the binding may depend more than usual on the cell and the functional.", "r²SCAN+rVV10": -0.67, "optB88-vdW": -0.74, "HSE06-D3(BJ)": -0.85}, {"member": "amorphous TiO₂ with 4.1 OH per nm²", "note": "O–H* + MoOF₄ → O–MoOF₃* + HF, with that O pulled off the face in the product's settled form. In r²SCAN+rVV10 its products lie 0.44 eV above that top, which can matter more to its rate.", "r²SCAN+rVV10": -0.85, "rev-vdW-DF2": -0.58, "optB88-vdW": -0.71, "HSE06-D3(BJ)": -0.79, "ωB97M-V": -0.71}, {"member": "amorphous WO₃ with 4.1 OH per nm² (a model of tungsten's native oxide)", "note": "O–H* + MoOF₄ → O–MoOF₃* + HF. Its top is that of an earlier step, on the one way that DFT traced back from its path's start, and another way might be lower. Its rate, and any one energy for its whole equation, let the by-product leave as the product takes its settled form, which has more bonds to the face. No barrier to that was searched for, so the rate is an upper limit. In r²SCAN+rVV10 its products lie 0.28 eV above that top, which can matter more to its rate. Another reaction is quicker, but mostly turns back (MoOF₄ → MoOF₃* + F*). D3's coefficients for W switch near these structures, by a step of about 0.13 eV for each such atom, so HSE06-D3(BJ)'s values are less sure.", "r²SCAN+rVV10": -0.44, "rev-vdW-DF2": -0.2, "HSE06-D3(BJ)": -0.46}, {"member": "bare C54-TiSi₂(001)", "note": "MoOF₄ → MoOF₃* + F*. A path with no barrier was found. The search for poses also met a reacted state (MoOF₄ → MoF₃* + O* + F*) at about -5.9 eV in r²SCAN+rVV10, below the bound molecule and every product on the surface that is given. No path to it is given, so the molecule may be held more firmly than these values and rates suggest. One of its paths starts from a minimum at about -4.6 eV in r²SCAN+rVV10, which lies below the bound molecule but wasn't counted as whole. A molecule that settles there is held more firmly, and may face higher barriers, than is given."}, {"member": "bare Co(0001)", "note": "MoOF₄ → MoOF₃* + F*. A path with no barrier was found. The bound molecule has a bond far longer than in the gas (Mo–O, by 23%), so it's only loosely called whole."}, {"member": "bare Cu(111)", "note": "MoOF₄ → MoOF₃* + F*. Its saddle is very loose, or another motion's.", "rev-vdW-DF2": 0.22, "optB88-vdW": 0.05}, {"member": "bare Mo(110)", "note": "MoOF₄ → MoOF₃* + F*. A path with no barrier was found."}, {"member": "bare Pt(111)", "note": "MoOF₄ → MoF₄* + O*. Another reaction is quicker, but mostly turns back (MoOF₄ → MoOF₃* + F*).", "rev-vdW-DF2": 0.96, "optB88-vdW": 0.9}, {"member": "bare Ru(0001)", "note": "MoOF₄ → MoF₄* + O*. Its top has no imaginary vibration among the atoms that were moved, so it's very flat, or needs more of the face to move. The bound molecule has a bond far longer than in the gas (Mo–F, by 20%), so it's only loosely called whole.", "r²SCAN+rVV10": -2.07, "rev-vdW-DF2": -1.46, "optB88-vdW": -1.5}, {"member": "bare TiN(100)", "note": "MoOF₄ → MoOF₃* + F*.", "r²SCAN+rVV10": -4.05, "rev-vdW-DF2": -3.25, "optB88-vdW": -3.55}, {"member": "bare W(110)", "note": "MoOF₄ → MoF₄* + O*. One of its bonds parts where no saddle was located, so its saddle is that of another stage. The bound molecule has a bond far longer than in the gas (Mo–F, by 22%), so it's only loosely called whole. One of its paths starts from a minimum at about -4.4 eV in r²SCAN+rVV10, which lies below the bound molecule but wasn't counted as whole. A molecule that settles there is held more firmly, and may face higher barriers, than is given.", "r²SCAN+rVV10": -4.27, "rev-vdW-DF2": -3.59, "optB88-vdW": -3.64}, {"member": "hydroxylated monoclinic ZrO₂(-111), with 4.5 bridging OH per nm²", "note": "O–H* + MoOF₄ → O–MoOF₃* + HF. The face has rearranged under the bound molecule, in that 1 of its Zr–O bonds parted. The binding includes that, and no barrier to it was searched for.", "r²SCAN+rVV10": -2.27, "rev-vdW-DF2": -1.8, "optB88-vdW": -1.94, "HSE06-D3(BJ)": -2.35, "ωB97M-V": -2.22}, {"member": "methylated amorphous SiO₂ (a model of SiOCH), with 2.8 Si–CH₃ and 1.4 OH per nm²", "note": "O–H* + MoOF₄ → O–MoOF₃* + HF.", "r²SCAN+rVV10": -0.06, "rev-vdW-DF2": 0.07, "optB88-vdW": -0.07, "HSE06-D3(BJ)": -0.05, "ωB97M-V": 0.05}, {"member": "wurtzite CoO(0001) with 5.7 bridging OH per nm² (a model of cobalt's native oxide)", "note": "MoOF₄ → MoOF₃* + F*. The face has rearranged under the bound molecule, in that 2 of its Co–O and 1 of its O–H bonds parted. The binding includes that, and no barrier to it was searched for. On the cobalt oxide, rev-vdW-DF2 and optB88-vdW nearly close the slab's gap (to 0.1 and 0.2 eV, against 0.9 in r²SCAN+rVV10 and 2.6 in HSE06-D3(BJ)), so their values there deserve less trust. For two layers' loss by heat they put the products 0.4 to 1.1 eV (18 to 36%) below r²SCAN+rVV10's, where HSE06-D3(BJ) put them 0.3 eV above.", "r²SCAN+rVV10": -2.22, "rev-vdW-DF2": -1.9, "optB88-vdW": -2.08, "HSE06-D3(BJ)": -2.08}]}, {"quantity": "the fastest reaction's barrier from the bound molecule, in eV"}, {"quantity": "the fastest reaction's effective free-energy barrier G at 250 °C and 10 Pa, in eV, such that its rate for a site is (kT/h) exp(−G/kT)"}]}